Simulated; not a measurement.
{"series": "The residual resistivity of amorphous Os–Al", "what_changes": "the share of Al", "about": "These values are gathered from the members' own records, and the series may have further members that aren't given here. A pair of members is compared in the methods that have both. The methods disagree on it if two put it in opposite orders, each by more than any stated margin, and it's otherwise too close to tell if one is within that margin. Signs are counted likewise. A percentage is null where the mean size is within the margin. Agreement between methods doesn't show that they're right.", "quantities": [{"quantity": "the residual resistivity, in µΩ·cm", "methods_and_checks": ["The Kubo–Greenwood formula on plane-wave DFT in VASP, with our own extrapolation from an added scattering rate η to none, in three glasses of about 140 atoms that a learned potential quenched, with their atoms at rest after relaxations by a learned potential and then PBEsol. The cells' scatter leaves a value unsure by several per cent or more, in all the methods alike, so close members' order is unsure. We haven't tested the size of the glass's cell, or the speed of its quench. This method missed its lab check on glasses. r²SCAN (or PBEsol, for one with moments) was off by a factor of 1.5 on average, where our limit for passing is 1.35, against the measured resistivities of 14 amorphous alloys of transition metals with Si, Al or N. It was too low for 12 of them, and sevenfold too low for the richest in Si. It also put two of Ti with Si in the wrong order, among three pairs that differ only in composition. All were of two elements, only one had N, and none had Cu, Ru, Rh, Ir, B, C, O or two transition metals."], "members": [{"member": "50.0 at.% Al", "note": "A glass began to crystallise in its first quench, and was cooled again faster.", "r²SCAN": 237.0, "PBEsol": 223.0, "LDA": 221.0}, {"member": "60.0 at.% Al", "note": "Above about 300 µΩ·cm, localisation and the functionals' too small gaps matter, so the true value may be far higher. A glass began to crystallise in its first quench, and was cooled again faster.", "r²SCAN": 319.0, "PBEsol": 294.0, "LDA": 289.0}], "agreement": {"margin": 10.0, "all methods": {"on_each_member's_sign": {"agree": 2, "disagree": 0}, "on_each_pair's_order": {"agree": 1, "disagree": 0}}, "PBEsol against r²SCAN": {"on_each_member's_sign": {"agree": 2, "disagree": 0}, "on_each_pair's_order": {"agree": 1, "disagree": 0}, "mean_difference": -19.5, "mean_absolute_difference_as_percent_of_the_mean_size": 7.0, "mean_absolute_difference_in_changes_between_members_as_percent_of_their_mean_size": 13.4}, "LDA against r²SCAN": {"on_each_member's_sign": {"agree": 2, "disagree": 0}, "on_each_pair's_order": {"agree": 1, "disagree": 0}, "mean_difference": -23.0, "mean_absolute_difference_as_percent_of_the_mean_size": 8.3, "mean_absolute_difference_in_changes_between_members_as_percent_of_their_mean_size": 17.1}}}]}